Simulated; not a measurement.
{"formula": "Ba4NiRe2O12", "space_group": "R-3m", "property": "magnetic ground state among collinear orders", "method": {"name": "r²SCAN+U (U = 2.4 eV on Ni)", "program": "dft", "known_error": "On oxides and halides with a U in our tests, it told rightly whether a magnet has a net moment or is an antiferromagnet in 158 of 184, missed measured ordered moments by 0.3 μB on average, and gave an order to 10 of 11 that really have none. Its competing phases and elements may have used any of our builds. Put on one zero, their energies agreed within 0.13 meV per atom in nine of ten, but about one magnetic run in fifty ended in another state."}, "notes": ["The moments are spins alone, and a site's is that within a sphere whose radius is about 0.4 of its atom's shortest bond.", "A label such as O2 counts that element's sites, in the structure's order.", "The values with spin–orbit coupling rest on a further run, with no atom moved and the spins started along c. All the others leave it out.", "In our tests on oxides of divalent Mn or Ni, the gap in r²SCAN with a U was mostly too narrow, by up to 1.8 eV."], "caution": "Some of these results are doubtful; see the notes after them.", "structure": {"cell": {"a": 5.701, "c": 27.75}, "sites": [["Ba", "6c", 0, 0, 0.1305], ["Ba", "6c", 0, 0, 0.292], ["Ni", "3a", 0, 0, 0], ["Re", "6c", 0, 0, 0.4189], ["O", "18h", 0.1562, 0.8438, 0.454], ["O", "18h", 0.1577, 0.8423, 0.6231]], "relaxed_in": "r²SCAN+U (U = 2.4 eV on Ni)", "starting_structure": "a calculated one from the Open Quantum Materials Database"}, "values": {"magnetic_order": "ferromagnetic", "kind_of_order_is_decided_in_this_method": false, "net_moment_μB_per_formula_unit": 2.0, "magnetisation_T": 0.09, "site_moments_μB": {"Ni": 1.73, "O2": 0.03}, "with_spin_orbit": {"sizes_of_spin_moments_μB": {"Ni": 1.73}, "net_spin_moment_μB_per_formula_unit": 2.0}, "without_it_on_the_same_k_points": {"sizes_of_spin_moments_μB": {"Ni": 1.73}, "net_spin_moment_μB_per_formula_unit": 2.0}, "list_of_orders": [{"order": "spins opposed in none of the Ni–Ni pairs at 5.70 Å and all at 9.82 Å", "energy_meV_per_magnetic_atom": 0.0}, {"order": "parallel spins", "energy_meV_per_magnetic_atom": 0}, {"order": "spins opposed in 2/3 of the Ni–Ni pairs at 5.70 Å and 2/3 at 9.82 Å", "energy_meV_per_magnetic_atom": 0.1}, {"order": "spins opposed in 2/3 of the Ni–Ni pairs at 5.70 Å and 1/3 at 9.82 Å", "energy_meV_per_magnetic_atom": 0.1}]}, "ground_state": {"method": "r²SCAN+U", "program": "dft", "energy_above_hull_meV_per_atom": 0}, "notes_on_the_results": {"notes": ["By their coarse meshes of k-points, the list's energies can be several meV off.", "The lowest orders that were compared lie within 1 meV per magnetic atom of each other, so in this method the crystal would order only below about 10 K, if at all, unless other pairs of spins couple more strongly.", "The magnetic order is undecided, since the lowest states are too close to rank with confidence. One of them has opposed spins and no net moment, and the values are for another.", "This is the lowest state found from five collinear starts. The list's distances and energies, per Ni, are from rougher runs with fewer k-points, on the structure relaxed from parallel spins. With the full k-points, and relaxed only where that promised a gain, the best other state lies within 0.1 meV per Ni of it. The list leaves out the state without moments, which lies at +2743."]}}